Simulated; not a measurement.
{"formula": "Ca2Si2O5(OH)2·H2O", "space_group": "Fdd2", "property": "lattice thermal conductivity", "of": {"temperature_K": 300}, "method": {"name": "the phonons' Boltzmann equation with three-phonon, four-phonon and isotope scattering, and wave-like tunnelling between branches, on forces from r²SCAN", "program": "The DFT code, and phono3py 4.13, with our own scripts for the force constants, the four-phonon rates and the isotopes' scattering", "known_error": "In our test of r²SCAN near 300 K on 44 crystals that are bonded in three dimensions, it lay typically 13% above single crystals' measured values and 50% above polycrystals', and one in ten was off by a factor of 2. None of those was a metal or a magnet, or held hydrogen. Our first tests had four-phonon rates from the quartic constants alone. With this record's method, on r²SCAN's or r²SCAN+rVV10's forces from the DFT code, 68 crystals' conductivities near 300 K lay a median of 12% above their measured values, and missed them by a factor of 1.3 on average. Most of those have no molecular ion."}, "notes": ["The conductivity is a mean over directions, for the perfect lattice as it is at 0 K, whether or not that survives to this temperature.", "The force constants were fitted to the forces in 70 randomly displaced supercells, with Born charges found by perturbation theory with r²SCAN.", "The strongest bonds set the cubic forces' share, which says little of a loosely held atom.", "The carriers' medians are weighted by the heat that each mode carries, and that of the free path needn't be the product of the other two. These medians follow whichever modes still carry the heat, so more scattering can raise them.", "Branches are counted from the lowest at each wavevector.", "The phonons' mesh has 180 wavevectors, and a listed mode's share of the heat is that of all its equivalent wavevectors together. The modes nearest Γ also stand for the longer waves that the mesh misses, so their shares, and those of the lowest frequencies, depend on the mesh. The four-phonon rates are sampled at random, so the lifetime and share of a mode that is scattered mostly that way can be far off.", "Tunnelling between branches is in the conductivity, and is left out of the shares of the heat and of the medians.", "Hydrogen's zero-point motion is large, and its effect on the force constants is left out. In our test, r²SCAN gave LiH 1.5 times its measured conductivity, and NaH 3 times a pressed pellet's.", "An element's sites are numbered in the order in which the structure lists them.", "Wavevectors q are in the reciprocal axes of the conventional cell.", "The remaining notes are on the crystal's structure and ground state.", "The gap in r²SCAN is typically 20 to 30% too narrow, by our tests."], "structure": {"cell": {"a": 11.066, "b": 19.787, "c": 5.991}, "sites": [["Ca", "16b", 0.0895, 0.1743, 0], ["H", "16b", -0.0021, 0.1826, 0.4824], ["H", "16b", 0.047, 0.0294, 0.075], ["Si", "16b", 0.09, 0.0662, 0.4975], ["O", "8a", 0, 0, 0.4988], ["O", "8a", 0, 0, 0.9733], ["O", "16b", 0.0331, 0.124, 0.653], ["O", "16b", 0.0334, 0.2859, 0.8621], ["O", "16b", 0.1217, 0.0877, 0.2476]], "relaxed_in": "r²SCAN", "starting_structure": "a measured one from the Crystallography Open Database"}, "values": {"conductivity_W_per_m_K": 1.6, "conductivity_by_axis_W_per_m_K": {"a": 1.6, "b": 1.5, "c": 1.7}, "isotopically_pure_conductivity_W_per_m_K": 1.6, "conductivity_in_100_nm_grains_W_per_m_K": 1.5, "conductivity_by_axis_within_one_100_nm_grain_W_per_m_K": {"a": 1.5, "b": 1.4, "c": 1.6}, "frequency_below_which_heat_is_carried_in_100_nm_grains_cm-1": {"50%": 78, "90%": 254}, "percent_of_heat_by_the_lowest_three_branches_in_100_nm_grains": 66, "lattice_thermal_diffusivity_mm2_per_s": 0.7, "isochoric_heat_capacity_MJ_per_m3_K": 2.31, "heat_carriers": {"median_free_path_nm": null, "median_speed_km_per_s": 3.0, "median_lifetime_ps": null, "percent_of_heat_capacity_that_carries_half_the_heat": null}, "frequency_below_which_heat_is_carried_cm-1": {"50%": 69, "90%": 239}, "percent_of_heat_by_frequency_cm-1": {"0 to 50": 30, "50 to 100": 40, "100 to 150": 11, "150 to 200": 6, "200 to 250": 4, "250 to 300": 2, "300 to 350": 1, "350 to 400": 1, "over 400": 5}, "percent_of_heat_by_branch": {"1": 24, "2": 27, "3": 19, "4": 4, "5": 2, "6": 1, "7 to 96": 23}, "modes_that_carry_the_most_heat": [{"branch": 2, "at": "q = (0, 1/3, 1/5)", "equivalent_wavevectors": 4, "frequency_cm-1": 45, "speed_km_per_s": 3.6, "lifetime_ps": null, "percent_of_heat": null}, {"branch": 3, "at": "q = (0, 0, 1/5)", "equivalent_wavevectors": 2, "frequency_cm-1": 79, "speed_km_per_s": 6.6, "lifetime_ps": null, "percent_of_heat": null}, {"branch": 1, "at": "q = (0, 1/3, 0)", "equivalent_wavevectors": 2, "frequency_cm-1": 23, "speed_km_per_s": 4.0, "lifetime_ps": null, "percent_of_heat": null}, {"branch": 2, "at": "q = (1/3, 1/3, 0)", "equivalent_wavevectors": 4, "frequency_cm-1": 48, "speed_km_per_s": 3.9, "lifetime_ps": null, "percent_of_heat": null}, {"branch": 3, "at": "q = (0, 1/3, 0)", "equivalent_wavevectors": 2, "frequency_cm-1": 37, "speed_km_per_s": 6.4, "lifetime_ps": null, "percent_of_heat": null}, {"branch": 2, "at": "q = (1/3, 1/3, 1/5)", "equivalent_wavevectors": 8, "frequency_cm-1": 62, "speed_km_per_s": 3.5, "lifetime_ps": null, "percent_of_heat": null}, {"branch": 3, "at": "q = (0, 1/3, 1/5)", "equivalent_wavevectors": 4, "frequency_cm-1": 85, "speed_km_per_s": 5.6, "lifetime_ps": null, "percent_of_heat": null}, {"branch": 1, "at": "q = (1/3, 1/3, 0)", "equivalent_wavevectors": 4, "frequency_cm-1": 45, "speed_km_per_s": 3.6, "lifetime_ps": null, "percent_of_heat": null}], "heat_capacity_weighted_anharmonic_linewidth_percent_of_frequency": 3.3, "cubic_forces_at_classical_thermal_displacements_percent_of_harmonic": 16, "four_phonon_percent_of_heat_carrying_phonons_scattering": 18, "tunnelling_percent_of_conductivity": 35}, "ground_state": {"method": "r²SCAN", "program": "dft", "energy_above_hull_meV_per_atom": 0, "magnetic_order": "none"}, "notes_on_the_results": {"notes": ["The isotopes' scattering is by Tamura's formula, with each atom's density of modes from our own sum over 10,416 wavevectors, in place of phono3py's widths.", "The four-phonon rates are our own sum of the golden rule. Beside the quartic constants, their amplitude has the cubic ones in second order, which cancel much of the quartic term where stiff bonds swing.", "Resonances, which the three-phonon rates already count, are subtracted from the four-phonon ones, and a rate that then falls below zero is set to zero.", "The conductivity along a and b may not be converged, since the mesh of phonons has no more wavevectors along a and b than the coarser one that checks it.", "The value along c is rough, since in the relaxation-time approximation it changes by 29% between a coarser mesh of phonons and this one.", "In a piezoelectric crystal single modes' lifetimes are sensitive to the dynamical quadrupoles, which are left out. So the listed modes have no lifetimes or shares of the heat, and only the speed is given for the carriers.", "The conductivity would be 17% higher without four-phonon scattering, and 1% higher in the relaxation-time approximation.", "Our own correction for the longest sound waves, which phono3py's mesh samples poorly, gives 10% of the conductivity.", "The grains' walls are taken to scatter every phonon. The conductivity in grains includes 0.57 W/(m K) of tunnelling, which was calculated again with the walls' scattering added to the modes' widths. The values by axis within one grain include tunnelling.", "Tunnelling isn't calculated again for the mean values without four-phonon scattering and with one isotope of each element, but is held at 0.57 W/(m K).", "By the fitted force constants, the lowest optical mode at Γ is 103 cm⁻¹, moving the atoms mostly along c, with 46% of its kinetic energy on O (16% on O3 and 11% on O5), 40% on Ca and 13% on Si; and the lowest mode of the waves that double the cell, at the zone-boundary point q = (0, 1, 0), is 65 cm⁻¹, with 48% of its kinetic energy on O (12% on O5 and 12% on O4), 33% on Ca and 18% on Si. A mode can be low because its atoms are heavy, so these shares needn't show which atom is held most loosely.", "A separate calculation of its harmonic spectrum, by frozen waves, found no imaginary mode at its own wavevectors."]}, "run_times": {"this_property": ["Drawing of randomly displaced supercells: 4 s on 4 vCPUs (Intel Xeon).", "r²SCAN single point, 72 runs: from 6 s (128 atoms, 2 k-points) to 54 s (160 atoms, 4 k-points) on 16 vCPUs, summing to 15 min.", "r²SCAN single point, 2 runs (96 atoms, 2 k-points): 13 to 15 s each on 4 vCPUs (AMD EPYC).", "r²SCAN DFPT permittivity and Born charges with their ground state (32 atoms, 32 k-points, further k-points of its own for the field's response): 18 s on 16 vCPUs (AMD EPYC).", "phono3py and our own script, phonon Boltzmann transport with three-phonon scattering and randomly sampled four-phonon processes, after a fit of force constants to given forces (32 atoms, 180 three-phonon q-points): 24 min on 16 vCPUs (AMD EPYC).", "Together these used 11 vCPU-hours."]}}